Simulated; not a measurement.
{"material": "amorphous Al₂₉Si₂₇B₂₃Ca₂₁ oxide", "family": "silicate glasses and oxynitrides", "design": {"base": "Si", "second": "Al", "second_percent": 29, "third": "Ca", "third_percent": 21, "fourth": "B", "fourth_percent": 23, "nitrogen": 0}, "nominal_atomic_percent": {"Al": 11.46, "B": 9.09, "Ca": 8.3, "O": 60.47, "Si": 10.67}, "method": "One cell of this glass, which learned potentials quenched from the melt and DFT then relaxed. One cell's values scatter about the glass's. Springs kept the hot anions from pairing. So fast a quench leaves more disorder than a real glass has, and the composition may really crystallise or unmix. VASP then calculated the cells in r²SCAN+rVV10 at one k-point, without spin. A cell counts as relaxed if no force is over 0.15 eV/Å. A learned potential proposes how the ions follow a strain or a field, and directions in which it slides are pinned. That can leave one cell's modulus a fifth too high. The moduli are Voigt's averages, an upper bound. Neighbours are counted within 1.32 times the cation's usual distance to its three nearest anions, and their means are over the cations. The mean bond length averages each kind of bond's median. The formation energy is from the elements' crystals and molecules, whose runs had their own cutoff and k-meshes, with no correction. The electrons' responses are plain r²SCAN's. The spectrum is of independent electrons on a finer mesh, with the empty bands raised by HSE06's shift. Tauc's line is fitted where α is 30,000 to 200,000 per cm, and no gap is given where it ends well below the cells' lowest transitions. The index is at 633 nm, from ε∞ in a finite field, with that spectrum's dispersion.", "check_against_measurements": {"summary": "Against measurements on dense films and bulk glasses of oxides and oxynitrides, this method's mean error, and its root-mean-square error in a change, were: density 1% low and 5% (45 cases); Young's modulus 18% low and 21% (29 cases); index 1% high and 3% (34 cases); dielectric constant κ 3% low and 37% (76 cases); Tauc gap 13% low and 23% (31 cases, and 1 with no value). Over amorphous materials of all sorts, they were 1% high and 2% for 50 bond lengths, and 1% high and 13% for 53 coordination numbers. No formation energy or thermal conductivity was compared.", "properties": {"density": {"bar": "met", "least_change_taken_as_resolved": "12%"}, "Young's modulus": {"bar": "missed, with an error in a change of 21% (23% among films), against a bar of 11% and 64% for predicting no change", "least_change_taken_as_resolved": "26%"}, "refractive index": {"bar": "missed, with an error in a change of 4.1% among films, against a bar of 3.5% and 19% for predicting no change", "least_change_taken_as_resolved": "7%"}, "dielectric constant κ": {"bar": "missed, with an error in a change of 37% (45% among films), against a bar of 15% and 90% for predicting no change", "least_change_taken_as_resolved": "45%"}, "Tauc gap": {"bar": "missed, with an error in a change of 23%, against a bar of 9% and 39% for predicting no change", "least_change_taken_as_resolved": "26%"}, "mean bond length": {"bar": "missed, with an error in a change of 2.7% among films, against a bar of 2% and 22% for predicting no change", "least_change_taken_as_resolved": "4%"}, "mean coordination number": {"bar": "missed, with an error in a change of 13% (15% among films), against a bar of 10% and 69% for predicting no change", "least_change_taken_as_resolved": "17%"}}}, "atoms_in_the_cell": {"Al": 11, "B": 9, "Ca": 8, "O": 60, "Si": 11}, "density_g_per_cm3": 2.614, "youngs_modulus_gpa": 68.117, "mean_coordination": 4.359, "mean_bond_length_angstrom": 1.866, "formation_energy_ev_per_atom": -3.032, "bulk_modulus_gpa": 51.964, "shear_modulus_gpa": 26.577, "failures": [], "structure_from_the_learned_potential": {"cubic_cell_side_angstrom": 10.833, "positions_angstrom": {"Al": [[8.668, 1.186, 0.523], [7.214, 0.805, 3.168], [10.071, 1.384, 3.628], [2.243, 4.562, 3.38], [7.842, 6.811, 7.461], [0.949, 8.024, 6.531], [10.19, 10.281, 9.865], [2.572, 3.196, 7.973], [5.705, 0.026, 0.688], [1.886, 3.774, 0.369], [4.22, 1.474, 5.62]], "B": [[2.746, 6.355, 1.342], [4.55, 7.619, 5.76], [0.036, 2.712, 1.15], [7.092, 4.493, 8.363], [9.845, 7.927, 8.455], [5.894, 8.222, 10.742], [10.512, 5.062, 3.891], [6.809, 3.6, 10.585], [4.797, 0.184, 8.843]], "Ca": [[7.758, 1.791, 8.292], [1.897, 10.71, 4.61], [5.52, 5.863, 2.369], [10.161, 4.853, 7.041], [8.471, 4.183, 1.765], [2.823, 0.935, 10.749], [8.762, 9.894, 5.919], [4.691, 5.746, 9.668]], "O": [[4.148, 9.944, 0.676], [0.044, 8.421, 2.346], [7.336, 8.5, 7.422], [9.856, 8.619, 9.584], [9.391, 4.48, 4.503], [3.367, 1.706, 4.03], [10.246, 8.49, 7.242], [2.115, 8.896, 7.469], [3.576, 2.15, 7.038], [10.701, 6.398, 3.949], [4.793, 8.019, 7.02], [0.525, 4.251, 3.261], [2.597, 3.083, 9.736], [5.454, 8.116, 9.366], [9.082, 8.533, 4.324], [4.111, 10.515, 5.417], [6.337, 4.416, 0.698], [10.005, 10.51, 0.806], [2.802, 7.685, 1.031], [0.298, 0.099, 3.115], [5.551, 7.108, 0.592], [9.744, 2.164, 1.883], [2.976, 5.994, 2.647], [0.853, 8.617, 4.882], [4.608, 1.484, 1.6], [9.578, 1.115, 7.029], [5.291, 0.843, 9.903], [5.946, 10.476, 3.478], [1.214, 6.284, 6.581], [5.699, 10.435, 7.946], [7.267, 0.654, 1.415], [9.337, 6.636, 8.384], [6.76, 4.463, 5.144], [5.184, 8.195, 4.674], [0.237, 1.849, 4.997], [4.956, 3.617, 3.398], [3.456, 9.396, 3.154], [7.286, 2.622, 3.247], [0.033, 3.991, 0.67], [3.664, 6.627, 5.562], [6.291, 3.706, 9.248], [2.482, 4.456, 5.089], [1.366, 0.449, 6.83], [6.549, 9.32, 0.282], [0.999, 10.649, 9.328], [3.134, 4.882, 7.652], [1.123, 1.995, 0.878], [1.736, 10.012, 1.229], [2.818, 3.424, 2.08], [8.959, 0.665, 9.704], [7.637, 5.84, 3.143], [6.62, 5.767, 8.177], [2.61, 5.448, 0.322], [7.911, 2.795, 10.767], [5.875, 1.989, 5.364], [0.797, 2.988, 7.39], [8.203, 3.978, 7.831], [8.336, 6.334, 5.889], [8.629, 0.574, 4.126], [3.433, 10.821, 8.677]], "Si": [[3.976, 2.434, 2.705], [5.842, 8.804, 7.958], [6.243, 3.168, 4.343], [10.488, 8.019, 3.887], [3.097, 9.171, 1.559], [2.653, 5.542, 6.251], [7.994, 5.416, 4.636], [0.238, 9.943, 1.86], [4.751, 9.695, 4.166], [1.966, 10.36, 8.07], [0.199, 1.652, 6.619]]}}, "structure_relaxed_by_dft": {"cubic_cell_side_angstrom": 10.802, "positions_angstrom": {"Al": [[8.634, 1.19, 0.517], [7.201, 0.807, 3.163], [10.044, 1.414, 3.625], [2.263, 4.551, 3.369], [7.828, 6.786, 7.44], [0.927, 7.982, 6.528], [10.161, 10.263, 9.837], [2.592, 3.178, 7.957], [5.686, 0.056, 0.686], [1.889, 3.755, 0.366], [4.221, 1.444, 5.608]], "B": [[2.73, 6.34, 1.326], [4.534, 7.585, 5.721], [0.034, 2.704, 1.142], [7.037, 4.48, 8.33], [9.815, 7.892, 8.485], [5.86, 8.221, 10.708], [10.496, 5.028, 3.872], [6.765, 3.599, 10.565], [4.791, 0.2, 8.802]], "Ca": [[7.699, 1.769, 8.269], [1.891, 10.681, 4.59], [5.511, 5.889, 2.386], [10.13, 4.818, 7.103], [8.473, 4.224, 1.717], [2.809, 0.929, 10.706], [8.76, 9.884, 5.915], [4.655, 5.755, 9.612]], "O": [[4.132, 9.925, 0.656], [0.013, 8.408, 2.345], [7.342, 8.481, 7.397], [9.853, 8.585, 9.617], [9.38, 4.423, 4.479], [3.371, 1.683, 4.015], [10.206, 8.454, 7.26], [2.109, 8.837, 7.46], [3.595, 2.126, 7.031], [10.656, 6.369, 3.929], [4.806, 8.009, 6.966], [0.548, 4.238, 3.217], [2.604, 3.061, 9.711], [5.444, 8.106, 9.32], [9.021, 8.494, 4.332], [4.103, 10.453, 5.403], [6.317, 4.428, 0.715], [9.96, 10.509, 0.806], [2.747, 7.67, 1.011], [0.288, 0.115, 3.113], [5.476, 7.123, 0.599], [9.708, 2.172, 1.878], [2.986, 5.983, 2.633], [0.823, 8.589, 4.883], [4.62, 1.479, 1.591], [9.559, 1.123, 7.015], [5.285, 0.861, 9.862], [5.933, 10.44, 3.458], [1.19, 6.241, 6.574], [5.697, 10.426, 7.894], [7.244, 0.663, 1.415], [9.291, 6.603, 8.413], [6.747, 4.451, 5.153], [5.165, 8.137, 4.612], [0.261, 1.86, 4.984], [4.94, 3.617, 3.406], [3.437, 9.371, 3.128], [7.272, 2.626, 3.233], [0.027, 3.973, 0.623], [3.629, 6.608, 5.545], [6.229, 3.716, 9.232], [2.479, 4.42, 5.076], [1.37, 0.43, 6.8], [6.527, 9.32, 0.269], [0.996, 10.629, 9.297], [3.145, 4.865, 7.637], [1.132, 1.989, 0.9], [1.714, 9.993, 1.215], [2.829, 3.419, 2.062], [8.916, 0.66, 9.665], [7.633, 5.818, 3.146], [6.574, 5.758, 8.124], [2.589, 5.429, 0.31], [7.872, 2.791, 10.721], [5.874, 1.959, 5.345], [0.825, 2.973, 7.385], [8.155, 3.951, 7.817], [8.378, 6.273, 5.899], [8.614, 0.584, 4.124], [3.431, 10.774, 8.652]], "Si": [[3.978, 2.426, 2.695], [5.84, 8.793, 7.915], [6.233, 3.16, 4.339], [10.429, 7.986, 3.883], [3.075, 9.148, 1.531], [2.635, 5.513, 6.238], [7.997, 5.379, 4.636], [0.221, 9.929, 1.859], [4.738, 9.651, 4.135], [1.968, 10.312, 8.044], [0.216, 1.65, 6.604]]}}, "run_times": ["melt and quench on the learned potential PET-MAD-S 1.6 (with VASP's single points, to correct its pressure), 6 runs (96 to 99 atoms): 4,585 to 6,387 s each on 4 vCPUs (AMD EPYC, Intel Xeon).", "r²SCAN+rVV10 relaxation in VASP, 6 runs (96 to 99 atoms): 367 to 2,418 s each on 16 vCPUs (AMD EPYC).", "r²SCAN response to a field in VASP, 4 runs (96 to 99 atoms): 1,032 to 2,149 s each on 16 vCPUs (AMD EPYC).", "r²SCAN+rVV10 force constants in VASP, 4 runs (96 to 99 atoms): 614 to 734 s each on 16 vCPUs (AMD EPYC, Intel Xeon).", "r²SCAN+rVV10 elastic constants in VASP, 6 runs (96 to 99 atoms): 733 to 1,232 s each on 16 vCPUs (AMD EPYC, Intel Xeon).", "HSE06 levels in VASP, 4 runs (96 to 99 atoms): 104 to 177 s each on 16 vCPUs (AMD EPYC, Intel Xeon).", "r²SCAN optical spectrum in VASP, 4 runs (96 to 99 atoms): 428 to 690 s each on 16 vCPUs (AMD EPYC, Intel Xeon).", "r²SCAN response to a field in VASP (again, by damped steps, as the Born charges had missed their sum rule) (96 atoms): 2,005 s on 16 vCPUs (AMD EPYC)."]}